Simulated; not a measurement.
{"material": "amorphous SiO₂/largely crystalline HfO₂ with an oxide layer of 75% Yb and 25% Ta", "family": "dipole layers between amorphous silica and largely crystalline hafnia", "design": {"dopant": "Yb", "codopant": "Ta", "share": 25}, "added_cations_1e14_per_cm2": {"Ta": 1.81, "Yb": 5.44}, "method": "Learned potentials made this structure. NEP89 quenched the two films, and PET-MAD relaxed them, and then, with every mass set to 25 u, melted the middle of the stack at 5000 K, held it at 3200 K for 4.5 ps, cooled it to 1400 K in 9 ps and then to 100 K, and relaxed it. r²SCAN in VASP at 420 eV (PAW, Γ point, dipole correction) then relaxed it for up to 12 steps, towards 0.12 eV/Å. Atoms tagged 0 stayed where the potentials put them, and those tagged 2 moved as one body. A threshold shift is the vacuum step of a blank, which is the same stack with a layer of HfO₂, less this stack's. The learned potential is poor for open 4f shells, so it melted Lu in place of Yb, and only the DFT relaxation tells the two apart. There Yb is trivalent, with its 4f electrons held in the core, so their levels are left out of the gap. Our DFT code has no PAW file of Eu, Gd or Yb with 4f in the core, so VASP calculated these cells. The undoped ones are our DFT code's.", "check_against_measurements": "This method missed its check: for six elements, differences between mean shifts were 0.32 V off, where 0.25 was allowed and predicting no change gives 0.44. That supports a large change's direction, and not its size. The other quantities are unchecked. No measured shift was compared for Yb.", "limits": "There is no silicon channel, gate metal or fixed charge, and the layer was put at the interface by hand. The potentials have no explicit long-range electrostatics. PET-MAD's energies favour large dipoles more than r²SCAN's do, so it probably exaggerates differences between layers. The slab's free faces can set its gap. The melt's height is fixed by an assumed volume for each oxide, which the added thickness mostly repeats.", "note": "This is one small glass. Its step scatters from glass to glass by 0.6 to 1.2 V, depending on the layer, so only the mean of many is a prediction. A state's shares are of its weight inside VASP's PAW spheres, and another division would give other shares.", "zero_of_the_shifts": "The blank only adds HfO₂ to HfO₂, which should shift nothing, yet its vacuum step lies 0.26 ± 0.05 V from that of the stack with no layer, for an unknown cause. So the zero of these shifts is unsure by about that much, and those from the blank were mostly more negative than the measured ones.", "threshold_shift_of_all_cells_V": {"mean": 0.003, "standard_error": 0.075, "cells": 128, "mean_from_the_stack_with_no_layer": 0.268}, "r2SCAN": {"vacuum_step_hafnia_less_silica_eV": -2.05, "slab_gap_eV": 3.636, "highest_filled_state_shares": {"O": 0.93, "Si": 0.0, "Hf": 0.0, "Ta": 0.0, "Yb": 0.07}, "lowest_empty_state_shares": {"O": 0.15, "Si": 0.0, "Hf": 0.85, "Ta": 0.0, "Yb": 0.0}, "threshold_shift_V": 0.491, "largest_force_left_eV_per_angstrom": 0.116, "dopants": {"Ta": {"effective_coordination_number": 4.32, "oxygen_bond_angstrom": 1.894, "share_of_its_oxygens_on_Si": 0.33, "share_of_its_oxygens_on_Hf": 0.33}, "Yb": {"effective_coordination_number": 4.81, "oxygen_bond_angstrom": 2.166, "share_of_its_oxygens_on_Si": 0.29, "share_of_its_oxygens_on_Hf": 0.58}}, "Si_O_Si_bridges": 43, "oxygens_on_one_Si": 10, "O_O_bonds": 0}, "structure_from_the_learned_potentials": {"cell_angstrom": [10.5, 10.5, 29.0], "elements": "O O Si O O O O Si Si O O Si O O O Si O O Si Si Si O O Si O O O Si O O Si Si O O O O O Si Si O O O Si Si O O Si O O Si O O O O O O O O O Si O Si Si O O O O Si Si O O Si O Hf O Hf O Hf Hf O O Hf Hf O O O O Hf O O O O O O O Hf O Hf O Hf O Hf O O Hf O O Hf O O O Hf O Hf O O O O O Hf O O O Hf O O O O Hf Hf O Hf Hf Hf O O O Hf O O O O O Hf O O O Ta Yb O Yb O Yb Yb O O O O O O O Yb Yb O Ta O", "tags": "0111010001010011100100100000110011000100101011101110101000011010111101111122111211212222112221121111121221112222222211111211121212211212222112221111111111111111111111", "positions_angstrom": [[2.293, 9.936, 7.033], [7.776, 0.53, 9.923], [5.124, 7.62, 11.888], [3.638, 4.444, 10.894], [10.026, 10.475, 7.238], [9.398, 7.196, 11.898], [7.614, 9.796, 5.929], [3.198, 8.731, 6.438], [0.568, 2.601, 8.506], [8.74, 2.221, 11.73], [9.346, 1.275, 5.141], [3.698, 1.116, 10.718], [1.461, 1.271, 8.514], [9.196, 4.045, 5.273], [9.259, 3.737, 13.743], [6.567, 6.224, 9.623], [5.026, 6.051, 12.471], [6.15, 9.936, 8.085], [1.002, 10.329, 7.932], [9.711, 3.425, 12.259], [3.392, 6.002, 7.315], [3.493, 7.612, 7.591], [9.618, 4.672, 11.235], [0.441, 7.893, 5.638], [5.853, 1.203, 6.123], [0.282, 7.858, 7.28], [1.754, 5.787, 7.381], [6.083, 5.442, 6.58], [8.156, 6.389, 9.783], [5.132, 0.383, 10.424], [0.398, 6.431, 8.09], [9.341, 2.633, 6.062], [6.158, 4.843, 10.418], [3.618, 2.282, 9.584], [2.081, 8.043, 5.366], [0.166, 2.857, 6.964], [4.703, 9.292, 5.957], [3.153, 3.823, 9.455], [6.062, 10.117, 6.468], [10.09, 9.16, 5.057], [2.492, 0.066, 10.751], [6.029, 2.026, 8.584], [5.447, 3.465, 14.408], [9.2, 10.286, 5.833], [0.904, 9.315, 9.193], [1.534, 3.748, 9.171], [1.063, 9.831, 10.711], [9.614, 5.577, 7.494], [10.264, 0.279, 10.95], [5.097, 4.664, 11.64], [9.727, 2.328, 9.363], [6.267, 6.156, 8.023], [5.324, 4.857, 15.146], [4.55, 5.86, 6.114], [3.62, 8.056, 12.08], [10.116, 6.56, 5.126], [7.469, 5.895, 5.807], [5.995, 3.833, 6.584], [8.076, 2.392, 7.042], [6.28, 0.567, 9.281], [6.104, 8.384, 12.964], [9.087, 5.544, 5.918], [9.107, 1.293, 10.46], [3.85, 4.76, 8.284], [1.03, 8.644, 11.787], [0.688, 7.0, 13.849], [5.791, 7.449, 10.39], [10.43, 8.035, 12.827], [6.465, 2.39, 7.066], [5.572, 3.582, 12.765], [0.26, 6.469, 9.682], [9.477, 6.165, 10.672], [1.074, 10.302, 18.182], [8.256, 0.874, 19.73], [4.695, 0.613, 21.934], [8.187, 1.874, 23.512], [10.346, 8.125, 16.667], [1.344, 5.953, 19.748], [1.218, 1.185, 16.489], [6.433, 3.026, 23.941], [9.843, 0.826, 15.884], [6.583, 8.686, 18.542], [9.933, 4.46, 22.41], [9.933, 2.118, 19.944], [4.694, 5.862, 21.928], [9.94, 0.584, 23.887], [1.183, 0.618, 21.929], [4.689, 7.122, 23.51], [5.183, 1.913, 17.806], [4.84, 9.835, 18.337], [9.942, 8.275, 23.939], [8.19, 8.59, 22.126], [4.692, 8.589, 22.121], [8.205, 2.265, 18.017], [8.036, 4.751, 18.326], [4.688, 1.874, 23.512], [6.472, 1.965, 20.021], [4.643, 5.756, 19.776], [6.564, 9.936, 20.258], [6.502, 3.338, 18.545], [2.742, 4.566, 13.428], [1.184, 1.875, 23.511], [1.053, 7.857, 19.362], [1.184, 3.342, 22.12], [1.186, 7.125, 23.506], [4.315, 7.571, 14.887], [7.75, 7.737, 15.153], [9.888, 3.667, 18.367], [6.443, 0.584, 23.884], [4.687, 3.336, 22.118], [2.936, 5.833, 23.872], [9.94, 9.712, 22.413], [8.182, 5.868, 21.929], [2.935, 4.455, 22.407], [8.184, 3.341, 22.122], [1.178, 5.866, 21.926], [1.505, 2.249, 14.861], [0.711, 5.284, 18.044], [6.408, 4.593, 20.302], [10.027, 8.841, 18.553], [2.912, 4.813, 20.315], [2.937, 8.272, 23.938], [2.945, 9.923, 20.234], [4.703, 0.809, 19.784], [9.933, 4.98, 20.21], [6.438, 5.833, 23.886], [8.525, 7.574, 18.912], [6.437, 8.274, 23.943], [4.846, 1.084, 16.066], [6.442, 9.708, 22.415], [8.195, 0.617, 21.931], [1.266, 1.108, 19.825], [7.989, 5.958, 19.876], [6.436, 4.459, 22.412], [6.13, 10.159, 15.426], [9.934, 3.026, 23.939], [2.937, 0.583, 23.88], [8.188, 7.122, 23.514], [2.936, 3.024, 23.938], [9.798, 4.043, 16.386], [9.875, 10.028, 20.255], [1.189, 8.592, 22.116], [9.933, 5.834, 23.882], [2.94, 9.708, 22.413], [3.402, 6.896, 18.684], [9.762, 9.242, 13.616], [6.193, 7.122, 19.776], [2.358, 2.823, 13.297], [9.085, 9.341, 15.484], [3.06, 1.921, 19.83], [4.319, 6.064, 16.514], [2.361, 6.063, 15.786], [0.35, 6.02, 15.945], [2.839, 6.695, 13.6], [6.545, 2.505, 15.195], [8.215, 9.972, 18.101], [0.786, 2.902, 12.244], [3.538, 1.807, 12.184], [5.044, 4.72, 18.122], [3.052, 0.253, 16.39], [5.819, 7.734, 16.941], [8.711, 2.621, 15.368], [2.864, 8.961, 18.36], [4.136, 2.452, 14.708], [6.04, 8.345, 14.89], [1.04, 2.396, 18.016]]}, "structure_after_r2SCAN": {"cell_angstrom": [10.5, 10.5, 29.0], "elements": "O O Si O O O O Si Si O O Si O O O Si O O Si Si Si O O Si O O O Si O O Si Si O O O O O Si Si O O O Si Si O O Si O O Si O O O O O O O O O Si O Si Si O O O O Si Si O O Si O Hf O Hf O Hf Hf O O Hf Hf O O O O Hf O O O O O O O Hf O Hf O Hf O Hf O O Hf O O Hf O O O Hf O Hf O O O O O Hf O O O Hf O O O O Hf Hf O Hf Hf Hf O O O Hf O O O O O Hf O O O Ta Yb O Yb O Yb Yb O O O O O O O Yb Yb O Ta O", "tags": "0111010001010011100100100000110011000100101011101110101000011010111101111122111211212222112221121111121221112222222211111211121212211212222112221111111111111111111111", "positions_angstrom": [[2.293, 9.936, 7.033], [7.754, 0.564, 9.954], [5.126, 7.883, 11.787], [3.597, 4.54, 10.899], [10.026, 10.475, 7.238], [9.342, 7.366, 11.803], [7.614, 9.796, 5.929], [3.198, 8.731, 6.438], [0.568, 2.601, 8.506], [8.759, 2.288, 11.723], [9.346, 1.275, 5.141], [3.708, 1.211, 10.768], [1.461, 1.271, 8.514], [9.196, 4.045, 5.273], [9.184, 3.89, 13.694], [6.564, 6.362, 9.596], [4.924, 6.328, 12.389], [6.15, 9.936, 8.085], [1.002, 10.329, 7.932], [9.663, 3.553, 12.226], [3.392, 6.002, 7.315], [3.493, 7.612, 7.591], [9.494, 4.792, 11.207], [0.441, 7.893, 5.638], [5.853, 1.203, 6.123], [0.282, 7.858, 7.28], [1.754, 5.787, 7.381], [6.083, 5.442, 6.58], [8.152, 6.536, 9.704], [5.114, 0.424, 10.446], [0.398, 6.431, 8.09], [9.341, 2.633, 6.062], [6.126, 5.03, 10.446], [3.641, 2.345, 9.604], [2.081, 8.043, 5.366], [0.166, 2.857, 6.964], [4.703, 9.292, 5.957], [3.139, 3.865, 9.463], [6.062, 10.117, 6.468], [10.09, 9.16, 5.057], [2.462, 0.214, 10.804], [6.029, 2.026, 8.584], [5.367, 3.824, 14.447], [9.2, 10.286, 5.833], [0.956, 9.334, 9.214], [1.526, 3.759, 9.172], [1.085, 9.913, 10.713], [9.614, 5.577, 7.494], [10.246, 0.306, 10.927], [5.036, 4.9, 11.637], [9.721, 2.351, 9.356], [6.267, 6.156, 8.023], [5.228, 5.233, 15.15], [4.55, 5.86, 6.114], [3.639, 8.383, 11.943], [10.116, 6.56, 5.126], [7.469, 5.895, 5.807], [5.995, 3.833, 6.584], [8.076, 2.392, 7.042], [6.266, 0.573, 9.292], [6.121, 8.662, 12.851], [9.087, 5.544, 5.918], [9.093, 1.334, 10.462], [3.85, 4.76, 8.284], [1.053, 8.743, 11.829], [0.537, 7.227, 13.819], [5.812, 7.633, 10.31], [10.316, 8.226, 12.759], [6.465, 2.39, 7.066], [5.519, 3.882, 12.813], [0.268, 6.505, 9.682], [9.438, 6.277, 10.623], [1.034, 10.856, 18.099], [8.214, 1.471, 19.604], [4.672, 1.273, 21.795], [8.164, 2.535, 23.374], [10.303, 8.674, 16.571], [1.337, 6.564, 19.627], [1.181, 1.669, 16.405], [6.41, 3.686, 23.803], [9.827, 1.255, 15.806], [6.556, 9.266, 18.417], [9.91, 5.121, 22.272], [9.897, 2.722, 19.842], [4.672, 6.523, 21.79], [9.917, 1.245, 23.748], [1.161, 1.279, 21.79], [4.666, 7.783, 23.371], [5.117, 2.506, 17.758], [4.853, 10.481, 18.146], [9.92, 8.936, 23.801], [8.168, 9.251, 21.988], [4.669, 9.25, 21.982], [8.169, 2.824, 17.918], [8.02, 5.316, 18.231], [4.665, 2.535, 23.374], [6.448, 2.582, 19.917], [4.622, 6.379, 19.659], [6.521, 10.545, 20.118], [6.462, 3.928, 18.44], [2.692, 4.926, 13.353], [1.162, 2.536, 23.373], [0.994, 8.445, 19.245], [1.161, 4.003, 21.981], [1.163, 7.786, 23.368], [4.291, 7.946, 14.729], [7.702, 8.164, 15.135], [9.879, 4.244, 18.287], [6.421, 1.245, 23.746], [4.664, 3.997, 21.979], [2.914, 6.493, 23.733], [9.917, 10.373, 22.274], [8.16, 6.529, 21.791], [2.913, 5.116, 22.269], [8.162, 4.002, 21.983], [1.156, 6.526, 21.788], [1.485, 2.667, 14.77], [0.71, 5.81, 17.968], [6.384, 5.216, 20.186], [9.986, 9.43, 18.43], [2.899, 5.439, 20.21], [2.914, 8.933, 23.799], [2.96, 10.528, 20.093], [4.669, 1.437, 19.649], [9.906, 5.603, 20.102], [6.415, 6.494, 23.747], [8.485, 8.171, 18.801], [6.414, 8.935, 23.804], [4.824, 1.466, 16.106], [6.42, 10.369, 22.277], [8.172, 1.278, 21.792], [1.22, 1.697, 19.696], [7.964, 6.553, 19.746], [6.413, 5.12, 22.274], [6.078, 10.599, 15.278], [9.912, 3.687, 23.801], [2.914, 1.244, 23.741], [8.166, 7.783, 23.375], [2.913, 3.685, 23.799], [9.757, 4.554, 16.319], [9.843, 10.643, 20.128], [1.166, 9.253, 21.977], [9.911, 6.495, 23.743], [2.917, 10.369, 22.274], [3.337, 7.478, 18.577], [9.646, 9.481, 13.468], [6.168, 7.728, 19.65], [2.372, 3.153, 13.204], [9.029, 9.797, 15.33], [3.007, 2.512, 19.71], [4.235, 6.564, 16.419], [2.303, 6.579, 15.676], [0.292, 6.506, 15.887], [2.743, 7.086, 13.455], [6.475, 2.907, 15.264], [8.168, 10.551, 17.987], [0.773, 3.133, 12.184], [3.546, 1.97, 12.207], [5.011, 5.303, 18.051], [2.99, 0.685, 16.364], [5.715, 8.279, 16.866], [8.635, 3.039, 15.445], [2.846, 9.559, 18.215], [4.08, 2.79, 14.728], [5.997, 8.762, 14.776], [0.98, 2.925, 17.892]]}, "run_times": ["melt and quench of 2 cells with the learned potential PET-MAD, 64 runs (166 atoms): 2,061 to 5,567 s each on 4 vCPUs (AMD EPYC, Intel Xeon).", "r²SCAN relaxation in VASP, 128 runs (166 atoms): 935 to 7,889 s each on 16 vCPUs (AMD EPYC, Intel Xeon).", "HSE06 single point in VASP, 4 runs (166 atoms): 1,552 to 1,945 s each on 16 vCPUs (AMD EPYC)."]}